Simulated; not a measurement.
{"formula": "BaSrZrS4", "space_group": "I4mm", "property": "electronic permittivity and Born charges", "method": {"name": "HSE06 perturbation theory, with the ions held, on the structure from r²SCAN+rVV10", "program": "dft", "known_error": "In our tests of HSE06 on 19 crystals without moments, the electronic permittivity was typically 2% from the measured one, and at worst 35% too low."}, "notes": ["The indices and the reflectance, at normal incidence, hold well below the gap and above the vibrations, and the polarisability is by Clausius and Mossotti's relation. A single permittivity is a mean over directions, and the single index and the reflectance follow from the mean electronic permittivity. The principal indices are listed lowest first, and the birefringence is their spread.", "Tensors have x along a and y in the plane of a and b, and a Born tensor is that of the atom at its site's listed position, with a row for each direction of the field. An element's sites are numbered in the structure's order."], "caution": "Some of these results are doubtful; see the notes after them.", "values": {"electronic_permittivity": 6.07, "refractive_index": 2.46, "principal_refractive_indices": [2.397, 2.498, 2.498], "birefringence": 0.101, "reflectance_below_the_gap": 0.179, "electronic_polarisability_Å3_per_formula_unit": 28.2, "electronic_permittivity_tensor": [[6.24, 0, 0], [0, 6.24, 0], [0, 0, 5.74]], "born_charges_e": [{"site": "Ba", "mean": 2.7, "tensor": [[2.53, 0, 0], [0, 2.53, 0], [0, 0, 3.03]]}, {"site": "Sr", "mean": 2.66, "tensor": [[2.54, 0, 0], [0, 2.54, 0], [0, 0, 2.91]]}, {"site": "Zr", "mean": 6.85, "tensor": [[7.55, 0, 0], [0, 7.55, 0], [0, 0, 5.44]]}, {"site": "S1", "mean": -2.84, "tensor": [[-2.23, 0, 0], [0, -2.23, 0], [0, 0, -4.06]]}, {"site": "S2", "mean": -2.91, "tensor": [[-2.22, 0, 0], [0, -2.22, 0], [0, 0, -4.29]]}, {"site": "S3", "mean": -3.23, "tensor": [[-5.94, 0, 0], [0, -2.23, 0], [0, 0, -1.51]]}]}, "structure": {"cell": {"a": 4.936, "c": 15.425}, "sites": [["Ba", "2a", 0, 0, 0], ["Sr", "2a", 0, 0, 0.2826], ["Zr", "2a", 0, 0, 0.6416], ["S", "2a", 0, 0, 0.4734], ["S", "2a", 0, 0, 0.8065], ["S", "4b", 0, 0.5, 0.1445]], "relaxed_in": "r²SCAN+rVV10", "starting_structure": "a calculated one from the Alexandria database"}, "ground_state": {"method": "r²SCAN+rVV10", "program": "dft", "energy_above_hull_meV_per_atom": 84, "magnetic_order": "none"}, "notes_on_the_results": {"notes": ["Where the gap without exact exchange is narrow or closed, as it is here, HSE06's electronic permittivity can be far off.", "The structure's stability wasn't tested in HSE06. In r²SCAN+rVV10 a vibration at Γ is imaginary, at 36i cm⁻¹.", "The remaining notes are on the crystal's structure and ground state.", "At its size, the gap in r²SCAN+rVV10 is typically 20 to 40% too narrow, by our tests, and can be under half the real one."]}, "run_times": {"this_property": ["HSE06 single point (7 atoms, 75 k-points): 32 s on 16 vCPUs (Intel Xeon).", "HSE06 DFPT permittivity and Born charges with their ground state (7 atoms, 75 k-points, 144-point k-mesh for the field's response in a reduced basis, 1,296-point k-mesh for the sum of the electric susceptibility, 3×3×3 k-mesh for the exact exchange in that response): 9.3 min on 32 vCPUs (AMD EPYC).", "Together these used 5.1 vCPU-hours."]}}